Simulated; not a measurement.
{"formula": "Na2PaS3", "space_group": "C2/m", "property": "band gap", "method": {"name": "HSE06, without phonons or spin–orbit coupling", "program": "dft", "known_error": "We have no test on such magnets, and in our tests on four magnetic dioxides of actinides HSE06 missed the measured gap by 0.3 eV on average."}, "notes": ["Spin–orbit coupling, which is left out, splits a partly filled f shell, and may change this gap markedly.", "Coordinates of k are in the reciprocal axes of the conventional cell.", "The remaining notes are on the crystal's structure and ground state.", "Few compounds of Pa have been made, so a missing competing phase is likelier than usual.", "A partly filled 5f shell has several states in r²SCAN, and a calculation can end in one that is up to 0.1 eV per atom above the lowest, with another gap and another ranking of the magnetic orders.", "r²SCAN puts the filled 5f levels of protactinium too high and the empty ones too low, so the real gap may be much wider than r²SCAN's.", "r²SCAN can choose the wrong magnetic order, or give one to a crystal that really has none."], "caution": "The crystal's structure or ground state is in some doubt; see the notes after the results.", "values": {"band_gap_eV": 2.23, "gap_type": "direct", "valence_top_at": "zone-boundary point k = (0, 1, 0)", "conduction_bottom_at": "zone-boundary point k = (0, 1, 0)", "least_direct_gap_eV": 2.23, "band_gap_with_spin_orbit_eV": null}, "structure": {"cell": {"a": 7.061, "b": 12.217, "c": 7.004, "beta": 109.77}, "sites": [["Na", "2a", 0, 0, 0], ["Na", "2d", 0, 0.5, 0.5], ["Na", "4g", 0, 0.3395, 0], ["Pa", "4h", 0, 0.1673, 0.5], ["S", "4i", 0.2252, 0, 0.7335], ["S", "8j", 0.2455, 0.1766, 0.2686]], "relaxed_in": "r²SCAN", "starting_structure": "a calculated one from the Alexandria database"}, "ground_state": {"method": "r²SCAN", "program": "dft", "energy_above_hull_meV_per_atom": 0, "band_gap_eV": 0.84, "band_gap_with_spin_orbit_eV": 0.64, "magnetic_order": "antiferromagnetic"}, "notes_on_the_results": {"notes": ["HSE06 with spin–orbit coupling isn't set up here for magnets. The change that the coupling makes in r²SCAN would leave a gap of 2.04 eV, but what it does to this partly filled shell there needn't hold in HSE06.", "The remaining notes are on the crystal's structure and ground state.", "The ground state's moments on protactinium are the spins alone, without the orbital moments that spin–orbit coupling brings. The real moments on protactinium, and their order, may be quite different, or they may vanish."]}, "run_times": {"this_property": ["HSE06 single point with band energies, 2 runs (12 atoms, 3×3×3 k-mesh, bands at 7 k-points, spin-polarised): 4.2 to 13 min each on 16 vCPUs (Intel Xeon).", "PBEsol+U single point, 2 runs (12 atoms, 8 k-points, spin-polarised): 8 to 51 s each on 4 vCPUs (AMD EPYC).", "PBEsol+U search for the lowest filling of the orbitals (12 atoms, 8 k-points, spin-polarised, light settings): 2.5 min on 4 vCPUs (Intel Xeon).", "Together these used 4.8 vCPU-hours."]}}